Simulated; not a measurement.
{"formula": "C20H16N2", "space_group": "P2_1", "property": "band gap", "method": {"name": "HSE06, without phonons or spin–orbit coupling, but for the values that name the coupling", "program": "dft", "known_error": ""}, "notes": ["Coordinates of k are in the reciprocal axes of the conventional cell."], "values": {"band_gap_eV": 3.14, "gap_type": "indirect", "valence_top_at": "zone-boundary point k = (0, 0, 0.5)", "conduction_bottom_at": "zone-boundary point k = (0.5, 0, −0.5)", "least_direct_gap_eV": 3.17, "least_direct_gap_at": "zone-boundary point k = (0.5, 0, −0.5)", "band_gap_with_spin_orbit_eV": 3.14}, "structure": {"cell": {"a": 8.505, "b": 6.035, "c": 14.334, "beta": 101.43}, "sites": [["C", "2a", 0.081, 0, 0.2299], ["C", "2a", 0.1037, 0.579, 0.9685], ["C", "2a", 0.1237, 0.5449, 0.6032], ["C", "2a", 0.164, 0.3227, 0.7517], ["C", "2a", 0.1515, 0.5544, 0.5129], ["C", "2a", 0.1588, 0.1912, 0.2074], ["C", "2a", 0.1725, 0.5568, 0.8883], ["C", "2a", 0.17, 0.8391, 0.2882], ["C", "2a", 0.1959, 0.6572, 0.053], ["C", "2a", 0.2366, 0.1205, 0.778], ["C", "2a", 0.2333, 0.3795, 0.4765], ["C", "2a", 0.2579, 0.1871, 0.6258], ["C", "2a", 0.2848, 0.1988, 0.5324], ["C", "2a", 0.2956, 0.0362, 0.7005], ["C", "2a", 0.322, 0.2188, 0.2417], ["C", "2a", 0.3336, 0.6135, 0.8945], ["C", "2a", 0.3327, 0.8693, 0.3228], ["C", "2a", 0.3561, 0.714, 0.0594], ["C", "2a", 0.4101, 0.0591, 0.3002], ["C", "2a", 0.4244, 0.6911, 0.9793], ["H", "2a", -0.0205, 0.5339, 0.965], ["H", "2a", 0.0632, 0.673, 0.6352], ["H", "2a", 0.0913, 0.3175, 0.1629], ["H", "2a", 0.1101, 0.6989, 0.4703], ["H", "2a", 0.1107, 0.6893, 0.3047], ["H", "2a", 0.1418, 0.6735, 0.115], ["H", "2a", 0.2457, 0.0445, 0.8471], ["H", "2a", 0.2537, 0.3866, 0.4043], ["H", "2a", 0.3468, 0.0629, 0.5058], ["H", "2a", 0.3578, 0.8821, 0.6971], ["H", "2a", 0.3795, 0.3685, 0.2231], ["H", "2a", 0.3877, 0.594, 0.8325], ["H", "2a", 0.4001, 0.743, 0.3677], ["H", "2a", 0.4267, 0.774, 0.126], ["H", "2a", 0.4508, 0.2336, 0.0174], ["H", "2a", 0.463, 0.5806, 0.6712], ["N", "2a", 0.0849, 0.4697, 0.8017], ["N", "2a", 0.1771, 0.3656, 0.6592]], "relaxed_in": "r²SCAN+rVV10", "starting_structure": "a measured one from the Crystallography Open Database"}, "ground_state": {"method": "r²SCAN+rVV10", "program": "dft", "energy_above_hull_meV_per_atom": 193, "band_gap_eV": 2.47, "magnetic_order": "none"}, "notes_on_the_results": {"notes": ["Spin–orbit coupling doesn't change the gap in r²SCAN on this structure, and so is taken not to change HSE06's.", "The remaining notes are on the crystal's structure and ground state.", "Its volume ends 7% smaller than in the measured structure from which it began. The calculation leaves out thermal and zero-point expansion."]}, "run_times": {"this_property": ["HSE06 single point with band energies (76 atoms, 18 k-points, bands at 6 k-points): 63 s on 32 vCPUs (Intel Xeon).", "r²SCAN single point, 2 runs (76 atoms): 23 s (18 k-points) and 52 s (60 k-points) on 16 vCPUs (Intel Xeon).", "r²SCAN single point with band energies, 3 runs (76 atoms, 18 k-points): from 21 s (bands at 42 k-points) to 55 s (bands at 22 k-points) on 16 vCPUs, summing to 2.0 min.", "r²SCAN+SOC single point with band energies (76 atoms, 18 k-points, with a search for the band edges over many further k-points): 2.2 min on 16 vCPUs (AMD EPYC).", "Together these used 2.0 vCPU-hours.", "Of these, the runs added for a study of the band edges with spin–orbit coupling (methods run: r²SCAN, r²SCAN+SOC) used 86 vCPU-minutes.", "A calculation may also rest on runs that weren't added for it."]}}